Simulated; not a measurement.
{"formula": "CuAlTeS", "space_group": "I2_12_12_1", "property": "effective masses", "method": {"name": "r²SCAN without spin–orbit coupling or phonons, as the bare bands' conductivity masses, averaged over each edge's carriers at 300 K", "program": "The DFT code and BoltzTraP2 26.3.1", "known_error": "In our tests against HSE06 with spin–orbit coupling, r²SCAN's mean masses were 8% off for the electrons of 12 semiconductors and 13% off for the holes of nine, which were mostly too light."}, "notes": ["A carrier's mass is the harmonic mean over directions.", "The distance to the next band is the least at one k-point, among the states within 0.1 eV of the edge.", "Spin–orbit coupling on its heavy atoms can change the masses markedly.", "The remaining notes are on the crystal's structure and ground state.", "r²SCAN puts Cu's and Ag's filled d levels too high, so such a compound's gap is typically 0.6 to 1.1 eV too narrow, and can close."], "values": {"electron_mass_mₑ": 0.27, "electron_masses_by_direction_mₑ": {"along c": 0.26, "along a": 0.27, "along b": 0.28}, "electron_density_of_states_mass_mₑ": 0.26, "effective_density_of_conduction_states_at_300_K_per_cm3": 3.3e+18, "conduction_bottom_at": "Γ", "distance_to_the_next_conduction_band_eV": 1.46, "hole_mass_mₑ": 0.9, "hole_masses_by_direction_mₑ": {"along a": 0.61, "along b": 0.83, "along c": 1.9}, "hole_density_of_states_mass_mₑ": 1.2, "effective_density_of_valence_states_at_300_K_per_cm3": 3.5e+19, "valence_top_at": "Γ", "distance_to_the_next_valence_band_eV": 0.07}, "structure": {"cell": {"a": 5.676, "b": 5.689, "c": 11.198}, "sites": [["Cu", "4c", 0, 0.25, 0.1009], ["Al", "4c", 0, 0.25, 0.6105], ["Te", "4a", 0.2376, 0, 0.25], ["S", "4b", 0.25, 0.5139, 0]], "relaxed_in": "r²SCAN", "starting_structure": "a calculated one from the Open Quantum Materials Database"}, "ground_state": {"method": "r²SCAN", "program": "dft", "energy_above_hull_meV_per_atom": 71, "magnetic_order": "none"}, "run_times": {"this_property": ["r²SCAN single point with band energies, 2 runs (8 atoms, 48 k-points): 14 s (bands at 58 k-points) and 24 s (bands at 102 k-points) on 4 vCPUs (AMD EPYC).", "r²SCAN single point with band energies, 4 runs (8 atoms, 48 k-points): from 11 s to 19 s (both of those: bands at 320 k-points) on 16 vCPUs (AMD EPYC), summing to 63 s.", "BoltzTraP2, band interpolation and Boltzmann transport (8 atoms, 4 bands, 679 irreducible k-points): 28 s on 4 vCPUs (Intel Xeon).", "Together these used 21 vCPU-minutes."]}}